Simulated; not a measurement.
{"property": "adsorption energy beyond DFT", "adsorbate": "H", "adsorbate_name": "hydrogen atom", "adsorbate_formula": "H", "surface": "TiN(111), with a full layer of NH in the places of the next N", "series": ["Adsorption of single atoms on TiN(111), with a full layer of NH in the places of the next N, changing the element", "Adsorption of H on NHx-ended nitrides, changing the nitride", "Adsorption of H on TiN(111), changing how the surface is ended"], "definition": "The energy of the slab with one adsorbate, less those of the relaxed clean slab and the free adsorbate, so that a negative one means binding. It has no zero-point, thermal or spin–orbit term.", "slab": "The slab was cut from the bulk crystal, with 7 atomic layers, of which 4 are Ti. The lowest 3 are held at the bulk's places. A held layer of O covers its back. Its cell has 48 Ti, 48 N, 12 H and 12 O, and one adsorbate on one side, which is 1.08 per nm².", "structures": "A value beyond DFT is from single points on r²SCAN+rVV10's lattice and structures, and not at its own minimum. The structure with the adsorbate is the lowest found in which it stays whole, from poses that learned potentials proposed. It is bonded to 1 N of the surface.", "methods": {"RPA": "Exact exchange and the RPA's correlation on PBEsol's orbitals, with PAW, cutoffs of 570 eV for the orbitals and 200 eV for the response, and the DFT code's own corrections for that cutoff and for the mesh. It takes the whole slab, without spin, in a cell 24 Å high, with a shifted 2×2 mesh, and the free adsorbate in a box, spin-polarised, with 1 unpaired electron. The slab has Fermi–Dirac smearing of 0.1 eV.", "the functionals": "Plane-wave PAW DFT, with a dipole correction and Gaussian smearing of 0.2 eV, extrapolated to none. r²SCAN+rVV10 relaxed the slabs at a cutoff of 570 eV with a shifted 2×2 mesh, and their energies are single points with a shifted 3×3 mesh. rev-vdW-DF2, vdW-DF2 and RPBE each relaxed the lowest structure and its references again, with no search of its own (so a looser form may be lower in it) and with the slab scaled to its own lattice, at 510 eV (570 for vdW-DF2). The free adsorbate is in a box, at Γ with 0.01 eV of smearing. The DFT code's cutoffs are the middle of a smooth edge, and its single points have its search for lower electronic states. The slab's runs have no spin, and that with the adsorbate was tested for a magnetic state."}, "known_errors": {"beyond DFT": "This sort of face and adsorbate is unchecked against measurements. In tests of convergence alone, a finer mesh or a higher response cutoff moved the RPA by 0.01 eV (1%) on average.", "the functionals": "This sort of face wasn't checked against measurements. On others r²SCAN+rVV10 mostly bound small adsorbates too strongly, with mean errors of 23% for atoms, radicals and CO on bare metals, 31% for other molecules there and 41% on bare conducting compounds. Against the RPA on its own structures, on Cu, Ru, Mo and TiN, r²SCAN+rVV10 bound molecules more strongly by 0.42 eV on average (44%, in 38 cases), and atoms and radicals by 0.45 eV (12%, in 17). rev-vdW-DF2 did so by 21% and 13%. In 70 random cases, two searches that were at least as thorough as this one differed by over 0.05 eV in five (by up to 1.2 eV, or about 50%), and in a sixth only one of them found a minimum with the molecule whole. So a lower structure is missed in a few per cent or more. In 25 cases, 1.3 to 2 times the area moved the energy by 0.02 eV on average (1%), and 0.19 at most. On ten metallic faces two more held layers moved CO's and O's energies by 0.06 eV on average (2%), and by 0.13 at most."}, "notes": ["The full, ordered layer is an idealised ending."], "adsorption_energy_eV": {"RPA": -2.2, "r²SCAN+rVV10": -2.1, "rev-vdW-DF2": -2.25, "vdW-DF2": -2.01, "RPBE": -1.98}, "agreement": "All the methods agree on the sign.", "structure": {"about": "In Å, from the slab's nearest atom, with z along the outward normal.", "cell_ang": [[10.347, 0.0, 0.0], [-5.174, 8.961, 0.0], [0.0, 0.0, 27.0]], "adsorbate": ["H -0.71 -0.38 0.62"], "nearest_atoms_of_the_slab": ["N 0.00 0.00 0.00", "H 0.67 0.45 0.62", "H -2.75 -1.42 0.81", "Ti -1.82 0.11 -1.33", "N -2.62 -1.39 -0.20", "H -0.03 -2.91 0.81", "Ti 0.84 -1.45 -1.31", "H -2.64 1.57 0.81", "N -0.04 -2.91 -0.21", "N -2.63 1.58 -0.21", "Ti 0.83 1.64 -1.33", "N -0.90 -1.40 -2.50", "Ti -1.77 -2.89 -1.27", "H 2.53 -1.43 0.81", "N 2.55 -1.41 -0.21", "H -0.04 3.07 0.81", "N -0.05 3.08 -0.20", "N -0.91 1.58 -2.51", "N 2.52 1.58 -0.20", "H 2.60 1.67 0.81"]}, "run_times": ["the RPA on PBEsol's orbitals, in the DFT code, 2 runs (120 to 121 atoms): 160 to 162 s each on one H200.", "the RPA on PBEsol's orbitals, for the free adsorbate, in the DFT code (1 atoms): 11 s on one H100."]}